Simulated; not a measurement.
{"formula": "CaMgSi", "space_group": "Pnma", "property": "point defect", "of": {"defect": "interstitial Ca"}, "method": {"name": "DD-RSH-CAM supercell at one k-point, with the atoms held where r²SCAN left them after a search in PBEsol, and corrected for its size", "program": "VASP 6.6.1, with our DFT code for the band gap and the permittivities, and pydefect 0.10.1 for the correction", "known_error": "This sort of defect wasn't checked systematically, but donors' levels deeper than 0.1 eV were 0.4 eV from measured ones on average, and anion vacancies' 0.2 eV."}, "notes": ["Those differ slightly, which adds to the error of any difference between the runs, and can by itself fail a check.", "Only its likeliest places were calculated, so a lower one may have been missed. Only the nearest neighbours are listed, so longer bonds may be left out."], "caution": "Some of these results are doubtful; see the notes after them.", "structure": {"cell": {"a": 7.473, "b": 4.426, "c": 8.272}, "sites": [["Ca", "4c", 0.0189, 0.25, 0.1811], ["Mg", "4c", 0.1435, 0.25, 0.5639], ["Si", "4c", 0.271, 0.25, 0.8861]], "relaxed_in": "r²SCAN", "starting_structure": "a measured one from the Crystallography Open Database"}, "values": {"host_band_gap_eV": 0.21, "stable_charges": [2, 1, 0], "further_charges_may_be_stable": true, "transition_levels": [{"charges": "+2/+1", "above_valence_band_eV": null, "below_conduction_band_eV": null}, {"charges": "+1/0", "above_valence_band_eV": null, "below_conduction_band_eV": null}]}, "ground_state": {"method": "r²SCAN", "program": "our DFT code", "energy_above_hull_meV_per_atom": 0, "magnetic_order": "none"}, "notes_on_the_results": {"notes": ["Charges from +2 to 0 were calculated, in a supercell of 48 atoms whose images lie 11.1 Å apart. There, at one mean-value k-point, away from Γ, VASP relaxed six defect structures with PBEsol, and then, with r²SCAN, the best at each charge that the defect held. A relaxation stops, often at its first step in the second functional, once it is predicted to gain under 4 meV more in the first or 8 meV in the second, and that gain is counted. One that runs out of steps may have up to 50 meV left. The size correction (after Kumagai and Oba) uses a static permittivity of 24 to 28 by axis, from our DFT code's perturbation theory with r²SCAN. That functional gives this crystal a direct gap of only 0.18 eV, so the permittivity is a rough one, from a coarse k-mesh that avoids the points of high symmetry.", "VASP then ran DD-RSH-CAM on two of the defect's structures and on the perfect cell, with the atoms held. Those are the states that were stable in r²SCAN or might become so, and the hybrid hasn't tested any other charge. The valence-band top is the perfect cell's highest level, moved by r²SCAN's step from its k-point to the true top, and the gap of 0.2 eV is DD-RSH-CAM's by our DFT code. DD-RSH-CAM's share of exact exchange falls from 100% at short range to 6% at long range, which is the inverse of the crystal's electronic permittivity, and is half way between at 0.4 Å.", "A carrier that is widely spread in r²SCAN isn't shown to be localised in the hybrid. In so small a cell its exchange with itself and the size correction then make its level too deep, so that isn't settled.", "As the Fermi level rises through the gap, the defect's charge goes from +2 to +1, then 0. (+2/+1) isn't settled, and came out 0.02 eV above the valence-band top and 0.19 eV below the conduction-band bottom. (+1/0) isn't settled: at a charge of 0, a further electron may well be held like the one before it, but this method can't show by how much. It isn't known whether the defect can turn negative.", "Counting from the valence-band top, the study from r²SCAN's energies, in HSE06's gap of 0.3 eV, has (+2/+1) shallow, about 0.049 eV from the conduction-band bottom by a hydrogen-like model; (+1/0) shallow, about 0.012 eV from the conduction-band bottom by a hydrogen-like model.", "At a charge of +2, it has 1 Mg at 2.64 Å, 4 Si at 2.74 to 2.99 Å and 3 Ca at 2.76 to 2.86 Å. At a charge of +1, with one unpaired electron, it has 1 Mg at 2.66 Å, 3 Ca at 2.76 to 2.87 Å and 4 Si at 2.76 to 2.97 Å.", "That near the valence-band top, and at so high a charge, (+2/+1) may not lie in the gap at all, given the error of the correction for the cell's size.", "The remaining notes are on the crystal's structure and ground state.", "Learned potentials relaxed some other structures of this formula and put them higher, and DFT didn't calculate them, so one may still be lower.", "In r²SCAN, a gap as narrow as this crystal's is often half the real one, or less."]}, "run_times": {"this_property": ["Our DFT code, r²SCAN DFPT permittivity and Born charges with their ground state (12 atoms, 144 k-points, further k-points of its own for the field's response): 87 s on 16 vCPUs (AMD EPYC).", "Our DFT code, RPA@r²SCAN dielectric matrix at one q-point with its ground state (12 atoms, 2 k-points, 1,141 empty bands, 150 eV screening cutoff): 32 s on 16 vCPUs (AMD EPYC).", "Our DFT code, DD-RSH-CAM single point (12 atoms, 54 k-points): 81 s on 16 vCPUs (AMD EPYC).", "Our DFT code, DD-RSH-CAM's screened stand-in single point with band energies, 4 runs (12 atoms, 54 k-points): from 86 s (bands at 1 k-point) to 2.1 min (bands at 4 k-points) on 16 vCPUs (AMD EPYC), summing to 6.7 min.", "Our DFT code, r²SCAN single point (12 atoms, 45 k-points): 5 s on 4 vCPUs (AMD EPYC).", "Our DFT code, HSE06 single point with band energies, 3 runs (12 atoms, 54 k-points): from 68 s (bands at 2 k-points) to 87 s (bands at 4 k-points) on 16 vCPUs (AMD EPYC), summing to 3.8 min.", "Our DFT code, r²SCAN single point with band energies (12 atoms, 72 k-points, bands at 4 k-points): 8 s on 4 vCPUs (AMD EPYC).", "Our DFT code, r²SCAN DFPT permittivity and Born charges with their ground state (12 atoms, 45 k-points): 84 s on 16 vCPUs (AMD EPYC).", "Our DFT code, r²SCAN DFPT Γ-point phonons with their ground state (12 atoms, 45 k-points): 5.2 min on 16 vCPUs (AMD EPYC).", "pydefect, finite-size charge corrections, 7 runs: 2 to 4 s each on 4 vCPUs, summing to 18 s.", "Its runs, timed or not, include those on the perfect crystal, and the semilocal search for the defect's structures."]}}